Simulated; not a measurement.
{"property": "binding energies and charge levels of a defect pair", "host": "monoclinic HfO₂", "formula": "HfO2", "space_group": "P2_1/c", "defect": "an interstitial N next to an interstitial N", "symbol": "N_i–N_i", "method": "The defects' values and the gaps are calculated by DFT, and not measured. The main ones are the hybrid HSE06's, with PBE0's and r²SCAN's beside them where those were obtained. The program is the DFT code, a plane-wave PAW code, at 420 eV, with one mean-value k-point in each supercell. In every functional the cell is held at r²SCAN's lattice, and the host's sites and the distances between them are r²SCAN's. At each charge r²SCAN relaxed many starts in the small cell (sites, bonds made or broken, spins and random moves), and the best of those in the main cell. HSE06 then relaxed the best few at the charges that might be stable, with further starts where a carrier might settle on one atom. PBE0, whose gap is wider, relaxed HSE06's lowest states again. Charged cells have Kumagai and Oba's correction (Phys. Rev. B 89, 195205), by our own code, with the static permittivity. Band edges are the perfect crystal's in the same functional, a hybrid's from a coarse mesh plus r²SCAN's change to a fine one, and they aren't shifted to the measured gap. As a check of the size, r²SCAN's lowest structures were relaxed again in the large cell. There is no spin–orbit coupling, dispersion term or vibrational energy. Each run's spin is collinear and fixed. Open shells with no net spin were tried only on dangling bonds in a covalent crystal, or where some moments had turned over by themselves. Holes on separate anions were mostly tried only with parallel spins, so their net spin is undecided.", "known_error": "Against 60 measured levels of pairs, most of them in Si and none a deep one in an oxide, this method's HSE06 missed by 0.09 eV on average and by at most 0.42, so close levels or spins may be in the wrong order, and 14 of the 60 came out metastable or at or beyond a band's edge. Against 18 measured binding energies HSE06 missed by 0.21 eV on average and by at most 0.74, nearly always binding too strongly. Other functionals' values weren't checked against measurements. Levels in wide-gap oxides and nitrides are probably less sure, since they move with the share of exact exchange. The large cell moved about 95% of r²SCAN's levels and bindings by 0.09 eV or less, though it tends to move a layered host's further. Searching 61 defects again, with three times the random moves, found a lower state in HSE06 for 5 of them, by 0.2 to 0.5 eV, and at 7 of 183 stable charges.", "definitions": "The two parts are nearest neighbours of their kinds of site, and an interstitial lies beside its partner or on an atom beside it. A binding energy is the separate parts' energy less the pair's, so it's positive where they attract. At a fixed charge the parts share it in the cheapest way that their counted states allow, which may leave a hole (h⁺) or an electron (e⁻) to the crystal. At a given Fermi level each has its own stable charge, and electrons come and go at that level. A neutral defect is the lowest of its neutral state and its charged ones with their carriers given to the crystal, at the band's edge or self-trapped. Each charge has the lowest sites, shape and spin that were found for it, so a level may join states on unlike sites. Levels are thermodynamic. Stable charges, structures and unlabelled values are HSE06's. A level at or just beyond an edge is of a localised state, and may lie inside the real gap, above all where HSE06's is too narrow. Another functional's values are for the same charges, from its own valence band, and may lie outside its own gap. They're left out where no such state was obtained in it, or its lowest isn't counted. A state isn't counted if a carrier has over 30% of its weight spread on the far half of the atoms, so shallow, hydrogen-like levels are missing, and such a donor or acceptor shows as charged across the gap. Nor is one in which the host breaks down at an extreme charge, by joining its anions with more holes than the parts bring or by further atoms leaving their sites, though most that have a milder charge's shape do count, as do most pairs with v_O at +2. Such states weren't searched in full. A state's energy is its cell's less the perfect cell's, with its electrons exchanged at the valence band's top and no reservoir for its atoms. Its nearest atoms are in Å from its middle. An atom's moment is the spin in its share of the cell, which can be a neighbour's dangling bond's. A small v is a vacancy.", "notes_with_values_in_HSE06_unless_they_name_another_method": ["Some of these results are doubtful; see the notes after them."], "band_gap_eV": {"HSE06": 5.69, "PBE0": 6.45, "r2SCAN": 4.59}, "binding_energies": {"at_fixed_charge": [{"reaction": "N_i(+3) + N_i(+3) → N_i–N_i(+6)", "binding_eV": {"HSE06": -1.2, "PBE0": -1.22, "r2SCAN": -1.19, "r2SCAN_in_the_large_cell": -1.05}}, {"reaction": "N_i(+2) + N_i(+2) → N_i–N_i(+4)", "binding_eV": {"HSE06": 0.01, "PBE0": 0.0, "r2SCAN": -0.17, "r2SCAN_in_the_large_cell": -0.15}}, {"reaction": "N_i(+1) + N_i(+1) → N_i–N_i(+2)", "binding_eV": {"HSE06": 1.96, "PBE0": 1.96, "r2SCAN": 1.87, "r2SCAN_in_the_large_cell": 1.9}}, {"reaction": "N_i(0) + N_i(0) → N_i–N_i(0)", "binding_eV": {"HSE06": 3.18, "PBE0": 3.18, "r2SCAN": 3.21, "r2SCAN_in_the_large_cell": 3.22}}, {"reaction": "N_i(-1) + N_i(0) → N_i–N_i(-1)", "binding_eV": {"HSE06": 2.42, "PBE0": 2.42, "r2SCAN": 2.47, "r2SCAN_in_the_large_cell": 2.48}}, {"reaction": "N_i(-1) + N_i(-1) → N_i–N_i(-2)", "binding_eV": {"HSE06": 1.59, "PBE0": 1.6, "r2SCAN": 1.67, "r2SCAN_in_the_large_cell": 1.67}}, {"reaction": "N_i(-3) + N_i(-1) → N_i–N_i(-4)", "binding_eV": {"HSE06": 1.1, "PBE0": 1.11, "r2SCAN": 1.08, "r2SCAN_in_the_large_cell": 1.03}}, {"reaction": "N_i(-3) + N_i(-3) → N_i–N_i(-6)", "binding_eV": {"HSE06": -1.37, "PBE0": -1.38}}], "by_fermi_level_in_HSE06": [{"fermi_level": "the host's own trapped hole's", "reaction": "N_i(+3) + N_i(+3) → N_i–N_i(+6)", "binding_eV": {"HSE06": -1.2}}, {"fermi_level": "mid-gap", "reaction": "N_i(-1) + N_i(-1) → N_i–N_i(0) + 2 e⁻", "binding_eV": {"HSE06": 2.63}}, {"fermi_level": "the conduction band's bottom", "reaction": "N_i(-3) + N_i(-3) → N_i–N_i(-6)", "binding_eV": {"HSE06": -1.37}}], "between_neutral_defects_in_HSE06": {"binding_eV": {"HSE06": 3.18}, "with_their_carriers_in_the_crystal": []}}, "stable_charges_in_HSE06": [6, 4, 2, 0, -1, -2, -4, -6], "charge_transition_levels": [{"transition": "(+6/+4)", "above_valence_band_eV": {"HSE06": 0.33, "PBE0": 0.69, "r2SCAN": -0.27, "r2SCAN_in_the_large_cell": -0.2}, "below_conduction_band_in_HSE06_eV": 5.35}, {"transition": "(+4/+2)", "above_valence_band_eV": {"HSE06": 1.02, "PBE0": 1.4, "r2SCAN": 0.16, "r2SCAN_in_the_large_cell": 0.16}, "below_conduction_band_in_HSE06_eV": 4.67}, {"transition": "(+2/0)", "above_valence_band_eV": {"HSE06": 1.9, "PBE0": 2.28, "r2SCAN": 0.97, "r2SCAN_in_the_large_cell": 1.0}, "below_conduction_band_in_HSE06_eV": 3.78}, {"transition": "(0/-1)", "above_valence_band_eV": {"HSE06": 3.33, "PBE0": 3.72, "r2SCAN": 2.59, "r2SCAN_in_the_large_cell": 2.57}, "below_conduction_band_in_HSE06_eV": 2.36}, {"transition": "(-1/-2)", "above_valence_band_eV": {"HSE06": 3.39, "PBE0": 3.78, "r2SCAN": 2.65, "r2SCAN_in_the_large_cell": 2.66}, "below_conduction_band_in_HSE06_eV": 2.3}, {"transition": "(-2/-4)", "above_valence_band_eV": {"HSE06": 4.01, "PBE0": 4.39, "r2SCAN": 3.22, "r2SCAN_in_the_large_cell": 3.24}, "below_conduction_band_in_HSE06_eV": 1.68}, {"transition": "(-4/-6)", "above_valence_band_eV": {"HSE06": 4.99, "PBE0": 5.39}, "below_conduction_band_in_HSE06_eV": 0.69}], "levels_of_metastable_charges_between": [{"transition": "(+6/+5)", "above_valence_band_eV": {"HSE06": 0.45, "r2SCAN": -0.23}, "below_conduction_band_in_HSE06_eV": 5.24}, {"transition": "(+5/+4)", "above_valence_band_eV": {"HSE06": 0.22, "r2SCAN": -0.3}, "below_conduction_band_in_HSE06_eV": 5.47}, {"transition": "(+4/+3)", "above_valence_band_eV": {"HSE06": 1.76, "r2SCAN": 0.63}, "below_conduction_band_in_HSE06_eV": 3.93}, {"transition": "(+3/+2)", "above_valence_band_eV": {"HSE06": 0.28, "r2SCAN": -0.3}, "below_conduction_band_in_HSE06_eV": 5.41}, {"transition": "(+2/+1)", "above_valence_band_eV": {"HSE06": 2.54, "r2SCAN": 1.59}, "below_conduction_band_in_HSE06_eV": 3.14}, {"transition": "(+1/0)", "above_valence_band_eV": {"HSE06": 1.26, "r2SCAN": 0.36}, "below_conduction_band_in_HSE06_eV": 4.43}, {"transition": "(-2/-3)", "above_valence_band_eV": {"HSE06": 4.24, "r2SCAN": 3.41}, "below_conduction_band_in_HSE06_eV": 1.44}, {"transition": "(-3/-4)", "above_valence_band_eV": {"HSE06": 3.77, "r2SCAN": 3.02}, "below_conduction_band_in_HSE06_eV": 1.92}, {"transition": "(-5/-6)", "above_valence_band_eV": {"HSE06": 3.95}, "below_conduction_band_in_HSE06_eV": 1.74}], "parts_alone": {"N_i": {"stable_charges_in_HSE06": [3, 2, 1, 0, -1, -3], "charge_transition_levels": [{"transition": "(+3/+2)", "above_valence_band_eV": {"HSE06": 0.93, "PBE0": 1.31, "r2SCAN": 0.24, "r2SCAN_in_the_large_cell": 0.25}, "below_conduction_band_in_HSE06_eV": 4.75}, {"transition": "(+2/+1)", "above_valence_band_eV": {"HSE06": 2.0, "PBE0": 2.38, "r2SCAN": 1.19, "r2SCAN_in_the_large_cell": 1.19}, "below_conduction_band_in_HSE06_eV": 3.69}, {"transition": "(+1/0)", "above_valence_band_eV": {"HSE06": 2.51, "PBE0": 2.89, "r2SCAN": 1.64, "r2SCAN_in_the_large_cell": 1.66}, "below_conduction_band_in_HSE06_eV": 3.18}, {"transition": "(0/-1)", "above_valence_band_eV": {"HSE06": 2.57, "PBE0": 2.96, "r2SCAN": 1.85, "r2SCAN_in_the_large_cell": 1.84}, "below_conduction_band_in_HSE06_eV": 3.12}, {"transition": "(-1/-3)", "above_valence_band_eV": {"HSE06": 3.76, "PBE0": 4.15, "r2SCAN": 2.92, "r2SCAN_in_the_large_cell": 2.92}, "below_conduction_band_in_HSE06_eV": 1.93}], "levels_of_metastable_charges_between": [{"transition": "(-1/-2)", "above_valence_band_eV": {"HSE06": 4.48, "r2SCAN": 3.51}, "below_conduction_band_in_HSE06_eV": 1.21}, {"transition": "(-2/-3)", "above_valence_band_eV": {"HSE06": 3.04, "r2SCAN": 2.33}, "below_conduction_band_in_HSE06_eV": 2.65}]}}, "states": [{"method": "HSE06", "charge": 6, "stable_for_fermi_levels_eV": [0.0, 0.33], "net_spin_μB": 0, "structure": "One N lies between the sites, with 2 O at 1.24 to 1.26 Å and 2 Hf at 2.48 to 2.69 Å. One N lies between the sites, with 2 O at 1.24 to 1.25 Å and 2 Hf at 2.48 to 2.74 Å. Those two atoms are 3.89 Å apart. Of the host's other atoms, these have drawn apart: Hf–O from 2.14 to 2.84 Å.", "energy_eV": {"HSE06": -767.522}, "of_which_Kumagai_Oba_correction_eV": 4.043, "nearest_atoms": ["N -0.21 1.46 1.26", "N 0.21 -1.46 -1.26", "O 0.09 0.59 0.44", "O 0.53 -0.54 -2.02", "O 0.81 -2.52 -1.54", "O 0.43 2.53 1.03", "O -2.24 2.58 1.91", "O 0.63 -2.20 1.00", "O -1.85 -2.67 -0.69", "O 0.18 2.15 3.61", "Hf -1.53 1.04 3.31", "O -0.41 -0.57 2.66", "Hf -1.19 -1.30 0.79", "O -2.04 -0.04 -0.90", "Hf 2.22 1.45 0.11", "O -1.71 2.62 -0.69", "Hf 2.63 -1.52 -2.53", "O -1.27 -2.66 -3.30", "O -2.66 0.00 1.67", "Hf -1.31 4.19 0.72"], "next_state_found": {"method": "HSE06", "higher_by_eV": {"HSE06": 0.12}, "net_spin_μB": 0, "structure": "One N lies between the sites, with 2 O at 1.24 to 1.26 Å and 4 Hf at 2.38 to 2.88 Å. One N lies between the sites, with 2 O at 1.23 to 1.25 Å and 2 Hf at 2.41 to 2.73 Å. Those two atoms are 3.62 Å apart. Of the host's other atoms, these have drawn apart: Hf–O from 2.14 to 2.83 Å."}}, {"method": "HSE06", "charge": 5, "stable_for_fermi_levels_eV": null, "net_spin_μB": 1, "structure": "One N lies between the sites, with 2 O at 1.24 to 1.26 Å and 2 Hf at 2.46 to 2.68 Å. One N lies between the sites, with 2 O at 1.34 to 1.35 Å and 3 Hf at 2.43 to 2.95 Å. Those two atoms are 3.86 Å apart. Its largest moments, in μB, are 0.66 on N, 0.16 on O and 0.12 on O.", "energy_eV": {"HSE06": -767.072}, "of_which_Kumagai_Oba_correction_eV": 2.899}, {"method": "HSE06", "charge": 4, "stable_for_fermi_levels_eV": [0.33, 1.02], "net_spin_μB": 0, "structure": "One N lies between the sites, with 2 O at 1.39 Å, 1 N at 1.46 Å and 3 Hf at 2.60 to 2.88 Å. One N lies between the sites, with 2 O at 1.39 Å, 1 N at 1.46 Å and 3 Hf at 2.60 to 2.88 Å. Those two atoms are 1.46 Å apart.", "energy_eV": {"HSE06": -766.856}, "of_which_Kumagai_Oba_correction_eV": 1.985, "nearest_atoms": ["N 0.38 0.24 0.58", "N -0.38 -0.24 -0.58", "O 0.27 -1.43 -0.86", "O -0.27 1.43 0.86", "O -0.02 0.69 -1.56", "O 0.02 -0.69 1.56", "O -2.48 -1.33 0.18", "O 2.48 1.33 -0.18", "Hf 2.00 -0.16 -1.60", "Hf -2.00 0.16 1.60", "O -1.89 -1.36 -2.48", "O 1.89 1.36 2.48", "O 2.76 -1.28 0.05", "O -2.76 1.28 -0.05", "Hf -1.39 -2.88 -1.09", "Hf 1.39 2.88 1.09", "Hf 1.32 -2.52 1.10", "Hf -1.32 2.52 -1.10"], "next_state_found": {"method": "HSE06", "higher_by_eV": {"HSE06": 0.41}, "net_spin_μB": 0, "structure": "One N lies between the sites, with 2 O at 1.33 to 1.36 Å and 4 Hf at 2.39 to 2.93 Å. One N lies between the sites, with 2 O at 1.34 to 1.35 Å and 3 Hf at 2.41 to 2.94 Å. Those two atoms are 3.89 Å apart. Its largest moments, in μB, are 0.67 on N, -0.66 on N, -0.15 on O, 0.14 on O, -0.12 on O and 0.11 on O. With opposed moments it may be a broken-symmetry stand-in, in which case the true spin state and the gaps to other spins may differ."}}, {"method": "HSE06", "charge": 3, "stable_for_fermi_levels_eV": null, "net_spin_μB": 1, "structure": "One N lies between the sites, with 1 N at 1.22 Å, 1 O at 1.32 Å and 2 Hf at 2.30 to 2.85 Å. One N lies 0.92 Å from a 3-fold site of O, with 1 N at 1.22 Å, 1 O at 1.29 Å and 2 Hf at 2.14 to 2.76 Å. Those two atoms are 1.22 Å apart. Of the host's other atoms, these have drawn apart: Hf–O from 2.04 to 2.67 Å. Its largest moments, in μB, are 0.78 on O.", "energy_eV": {"HSE06": -765.1}, "of_which_Kumagai_Oba_correction_eV": 1.232}, {"method": "HSE06", "charge": 2, "stable_for_fermi_levels_eV": [1.02, 1.9], "net_spin_μB": 0, "structure": "One N lies between the sites, with 1 N at 1.21 Å, 1 O at 1.33 Å and 2 Hf at 2.30 to 2.82 Å. One N lies 0.85 Å from a 3-fold site of O, with 1 N at 1.21 Å, 1 O at 1.29 Å and 4 Hf at 2.13 to 2.94 Å. Those two atoms are 1.21 Å apart. Of the host's other atoms, these have drawn apart: Hf–O from 2.04 to 2.72 Å.", "energy_eV": {"HSE06": -764.819}, "of_which_Kumagai_Oba_correction_eV": 0.637, "nearest_atoms": ["N 0.00 0.49 -0.35", "N 0.00 -0.49 0.35", "O -0.72 -0.60 1.42", "O -0.69 1.55 0.06", "Hf 1.04 -2.35 0.29", "Hf 1.27 0.09 -2.23", "O 2.03 1.61 -0.78", "O -0.43 1.25 -2.56", "O 0.28 -1.67 -1.75", "O 1.81 -1.07 2.04", "O 2.47 -0.99 -0.58", "Hf -2.45 0.55 1.03", "O -0.82 -3.11 0.14", "O 1.45 1.60 1.83", "O -2.71 -0.92 -0.50", "Hf 0.42 0.13 3.17", "Hf 0.99 3.16 0.45"], "next_state_found": {"method": "HSE06", "higher_by_eV": {"HSE06": 0.21}, "net_spin_μB": 0, "structure": "One N lies between the sites, with 1 N at 1.22 Å, 1 O at 1.33 Å and 4 Hf at 2.56 to 2.83 Å. One N lies between the sites, with 1 N at 1.22 Å, 1 O at 1.29 Å and 4 Hf at 2.17 to 2.95 Å. Those two atoms are 1.22 Å apart. Of the host's other atoms, these have drawn apart: Hf–O from 2.05 to 2.72 Å."}}, {"method": "HSE06", "charge": 1, "stable_for_fermi_levels_eV": null, "net_spin_μB": 1, "structure": "One N lies between the sites, with 1 N at 1.31 Å, 1 O at 1.37 Å and 3 Hf at 2.12 to 2.86 Å. One N lies 0.92 Å from a 3-fold site of O, with 1 N at 1.31 Å, 1 O at 1.43 Å and 3 Hf at 2.32 to 2.63 Å. Those two atoms are 1.31 Å apart. Its largest moments, in μB, are 0.38 on N, 0.29 on N, 0.11 on O and 0.10 on O.", "energy_eV": {"HSE06": -762.274}, "of_which_Kumagai_Oba_correction_eV": 0.218}, {"method": "HSE06", "charge": 0, "stable_for_fermi_levels_eV": [1.9, 3.33], "net_spin_μB": 0, "structure": "One N lies between the sites, with 1 N at 1.10 Å, 6 O at 2.17 to 2.71 Å and 3 Hf at 2.29 to 2.91 Å. One N lies between the sites, with 1 N at 1.10 Å, 7 O at 2.13 to 2.73 Å and 4 Hf at 2.41 to 2.78 Å. Those two atoms are 1.10 Å apart.", "energy_eV": {"HSE06": -761.015}, "of_which_Kumagai_Oba_correction_eV": 0, "nearest_atoms": ["N -0.45 0.07 -0.32", "N 0.45 -0.07 0.32", "O -0.62 -1.29 1.70", "O -1.09 1.98 0.49", "O 1.95 1.30 -0.64", "O -0.39 1.02 -2.40", "Hf -2.19 0.18 1.16", "O 0.15 -1.88 -1.43", "Hf 0.79 -2.44 0.63", "O 2.43 -1.29 -0.40", "O 1.43 1.37 2.04", "Hf 1.28 -0.22 -2.10", "Hf 3.01 0.22 1.04", "O -2.77 -1.29 -0.32", "O 1.91 -1.33 2.25", "Hf -1.67 2.42 -1.53", "Hf 0.34 -0.28 3.29", "Hf 0.78 2.88 0.65"], "next_state_found": {"method": "HSE06", "higher_by_eV": {"HSE06": 0.15}, "net_spin_μB": 0, "structure": "One N lies between the sites, with 1 N at 1.19 Å, 7 O at 2.24 to 2.89 Å and 3 Hf at 2.26 to 2.82 Å. One N lies 0.81 Å from a 3-fold site of O, with 1 N at 1.19 Å, 1 O at 1.42 Å and 3 Hf at 2.08 to 2.58 Å. Those two atoms are 1.19 Å apart."}}, {"method": "HSE06", "charge": -1, "stable_for_fermi_levels_eV": [3.33, 3.39], "net_spin_μB": 1, "structure": "One N lies between the sites, with 1 N at 1.14 Å, 3 Hf at 2.12 to 2.82 Å and 5 O at 2.18 to 2.57 Å. One N lies between the sites, with 1 N at 1.14 Å, 3 Hf at 2.12 to 2.82 Å and 5 O at 2.18 to 2.57 Å. Those two atoms are 1.14 Å apart. Its largest moments, in μB, are 0.35 on N and 0.35 on N.", "energy_eV": {"HSE06": -757.685}, "of_which_Kumagai_Oba_correction_eV": -0.045, "nearest_atoms": ["N 0.53 0.21 0.06", "N -0.53 -0.21 -0.06", "Hf 1.74 0.19 -1.68", "Hf -1.74 -0.19 1.68", "O 0.69 2.05 -1.11", "O -0.68 -2.05 1.11", "O -0.15 1.14 2.10", "O 0.15 -1.14 -2.10", "O -2.37 1.32 0.15", "O 2.38 -1.32 -0.14", "Hf -1.21 -2.34 -1.03", "Hf 1.21 2.34 1.03", "O -2.87 -1.27 -0.07", "O 2.87 1.27 0.07"], "next_state_found": {"method": "HSE06", "higher_by_eV": {"HSE06": 0.08}, "net_spin_μB": 1, "structure": "One N lies between the sites, with 1 N at 1.16 Å, 6 O at 2.21 to 2.77 Å and 3 Hf at 2.30 to 2.59 Å. One N lies between the sites, with 1 N at 1.16 Å, 6 O at 2.21 to 2.77 Å and 3 Hf at 2.30 to 2.59 Å. Those two atoms are 1.16 Å apart. Its largest moments, in μB, are 0.36 on N and 0.36 on N."}}, {"method": "HSE06", "charge": -2, "stable_for_fermi_levels_eV": [3.39, 4.01], "net_spin_μB": 0, "structure": "One N lies between the sites, with 1 N at 1.22 Å, 3 Hf at 2.18 to 2.61 Å and 6 O at 2.28 to 2.76 Å. One O lies between the sites, with 4 Hf at 2.10 to 2.57 Å, 2 N at 2.31 to 2.64 Å and 3 O at 2.40 to 2.57 Å. One N lies between the sites, with 1 N at 1.22 Å, 6 O at 2.21 to 2.60 Å and 4 Hf at 2.31 to 2.43 Å. A 3-fold site of O is empty, 1.68 Å from the N, 1.08 Å from the O and 1.27 Å from the N.", "energy_eV": {"HSE06": -754.295}, "of_which_Kumagai_Oba_correction_eV": 0.073, "nearest_atoms": ["N 0.10 0.58 -1.13", "O -0.63 -1.02 0.85", "N 0.71 0.63 -0.07", "Hf -1.70 0.77 0.09", "Hf 0.92 -1.77 -0.36", "Hf 0.54 0.40 2.23", "O 1.71 2.20 1.12", "Hf 1.36 0.46 -2.95", "O 0.33 -1.29 -2.40", "O -0.86 2.65 -0.52", "Hf 3.08 0.89 0.07", "O -0.68 -0.87 3.24", "O 2.13 -0.70 1.33", "O -0.28 1.65 -3.35", "O 2.12 2.01 -1.62", "O -3.09 -0.64 1.28", "O -1.15 1.50 1.98", "O -0.67 -2.99 -0.79", "Hf -2.20 -2.05 2.61", "O 2.57 -0.63 -1.36", "O -1.14 -3.65 1.95", "O -2.56 -0.65 -1.34", "Hf 0.98 3.56 -0.35"], "next_state_found": {"method": "HSE06", "higher_by_eV": {"HSE06": 0.33}, "net_spin_μB": 0, "structure": "One N lies between the sites, with 1 N at 1.20 Å, 3 Hf at 2.06 to 2.87 Å and 5 O at 2.16 to 2.57 Å. One N lies between the sites, with 1 N at 1.20 Å, 3 Hf at 2.06 to 2.87 Å and 5 O at 2.16 to 2.57 Å. Those two atoms are 1.20 Å apart."}}, {"method": "HSE06", "charge": -3, "stable_for_fermi_levels_eV": null, "net_spin_μB": 1, "structure": "One O lies between the sites, with 4 Hf at 2.09 to 2.62 Å and 6 O at 2.33 to 2.69 Å. One N lies 0.76 Å from a 3-fold site of O, with 1 N at 1.36 Å, 3 Hf at 2.15 to 2.30 Å and 5 O at 2.50 to 2.76 Å. One O lies between the sites, with 3 Hf at 2.06 to 2.24 Å, 5 O at 2.33 to 2.55 Å and 1 N at 2.52 Å. One N lies 0.61 Å from a 3-fold site of O, with 1 N at 1.36 Å, 3 Hf at 2.08 to 2.32 Å and 2 O at 2.59 to 2.61 Å. A 3-fold site of O is empty, 1.02 Å from the O, 3.52 Å from the N and 1.35 Å from the O. Its largest moments, in μB, are 0.41 on N and 0.36 on N.", "energy_eV": {"HSE06": -750.051}, "of_which_Kumagai_Oba_correction_eV": 0.343}, {"method": "HSE06", "charge": -4, "stable_for_fermi_levels_eV": [4.01, 4.99], "net_spin_μB": 0, "structure": "One O lies between the sites, with 4 Hf at 2.09 to 2.60 Å and 6 O at 2.33 to 2.71 Å. One N lies 0.88 Å from a 3-fold site of O, with 1 N at 1.48 Å, 4 Hf at 2.13 to 2.73 Å and 6 O at 2.51 to 2.77 Å. One O lies between the sites, with 4 Hf at 2.05 to 2.86 Å, 5 O at 2.33 to 2.56 Å and 1 N at 2.64 Å. One N lies 0.63 Å from a 3-fold site of O, with 1 N at 1.48 Å, 3 Hf at 2.04 to 2.12 Å and 1 O at 2.57 Å. A 3-fold site of O is empty, 1.03 Å from the O, 3.52 Å from the N and 1.33 Å from the O. Of the host's other atoms, these have drawn together: Hf–Hf from 4.54 to 3.78 Å.", "energy_eV": {"HSE06": -746.282}, "of_which_Kumagai_Oba_correction_eV": 0.787, "nearest_atoms": ["O 0.32 1.39 -2.10", "N 0.64 -0.54 1.73", "O -0.69 0.09 -0.46", "N -0.20 -1.59 2.34", "Hf 1.24 -0.27 -1.05", "Hf -1.13 2.12 -0.78", "Hf 1.25 -2.61 1.34", "Hf -1.43 -0.02 1.62", "Hf 0.76 -0.47 3.86", "Hf -0.80 0.08 -3.45", "O 0.48 1.27 -4.47", "O 0.83 -1.06 -2.98", "O -0.64 1.87 1.27", "O 2.49 -1.59 3.05", "O 1.96 1.26 2.87", "O -2.35 1.09 -2.46", "O -2.91 1.10 0.16", "O -2.40 -1.55 0.41", "O 2.84 1.11 -2.43", "O 0.56 -2.14 -0.58", "O -0.48 -1.84 4.88", "Hf 1.97 2.49 -3.78", "O 0.47 3.37 -0.41", "O -0.44 -3.87 0.97", "O -0.90 0.67 3.64", "O -1.90 -1.57 -2.24"], "next_state_found": {"method": "HSE06", "higher_by_eV": {"HSE06": 0.43}, "net_spin_μB": 0, "structure": "One N lies between the sites, with 1 N at 1.41 Å, 6 O at 2.16 to 2.75 Å and 5 Hf at 2.24 to 2.57 Å. One O lies between the sites, with 4 Hf at 2.11 to 2.49 Å, 3 O at 2.33 to 2.59 Å and 2 N at 2.48 to 2.53 Å. One N lies between the sites, with 1 N at 1.41 Å, 3 Hf at 2.09 to 2.19 Å and 5 O at 2.35 to 2.71 Å. A 3-fold site of O is empty, 1.45 Å from the N, 1.08 Å from the O and 1.56 Å from the N."}}, {"method": "HSE06", "charge": -5, "stable_for_fermi_levels_eV": null, "net_spin_μB": 1, "structure": "One N lies between the sites, with 1 N at 2.09 Å, 5 Hf at 2.12 to 2.57 Å and 6 O at 2.48 to 2.69 Å. One O lies between the sites, with 4 Hf at 2.03 to 2.67 Å, 6 O at 2.32 to 2.62 Å and 1 N at 2.63 Å. One N lies between the sites, with 4 Hf at 2.08 to 2.60 Å, 1 N at 2.09 Å and 3 O at 2.42 to 2.64 Å. A 3-fold site of O is empty, 1.09 Å from the N, 2.94 Å from the O and 1.03 Å from the N. Of the host's other atoms, these have drawn together: Hf–O from 3.73 to 2.79 Å and Hf–Hf from 4.54 to 3.49 Å. Of the host's other atoms, these have drawn apart: Hf–O from 2.16 to 2.97 Å. Its largest moments, in μB, are 0.43 on N and 0.41 on N.", "energy_eV": {"HSE06": -740.244}, "of_which_Kumagai_Oba_correction_eV": 1.354}, {"method": "HSE06", "charge": -6, "stable_for_fermi_levels_eV": [4.99, 5.69], "net_spin_μB": 0, "structure": "One O lies between the sites, with 4 Hf at 2.09 to 2.44 Å, 3 O at 2.36 to 2.60 Å and 1 N at 2.39 Å. One N lies 0.87 Å from a 3-fold site of O, with 4 Hf at 2.02 to 2.37 Å and 1 O at 2.52 Å. One O lies between the sites, with 3 Hf at 2.08 to 2.14 Å, 4 O at 2.32 to 2.68 Å and 1 N at 2.52 Å. One N lies between the sites, with 5 Hf at 2.00 to 2.43 Å and 5 O at 2.39 to 2.53 Å. A 3-fold site of O is empty, 1.18 Å from the O, 3.29 Å from the N and 5.60 Å from the O. Of the host's other atoms, these have drawn together: Hf–Hf from 4.54 to 3.33 Å. Of the host's other atoms, these have drawn apart: O–Hf from 2.16 to 3.16 Å and Hf–O from 2.24 to 3.00 Å.", "energy_eV": {"HSE06": -736.295}, "of_which_Kumagai_Oba_correction_eV": 1.986, "nearest_atoms": ["O 0.46 1.69 -2.17", "N 0.52 -0.49 1.42", "O -0.05 -2.21 3.16", "N -0.90 0.21 -0.86", "Hf 1.07 -0.16 -0.81", "Hf -0.69 0.21 -3.28", "Hf -1.09 2.33 -0.91", "Hf -1.39 0.16 1.42", "Hf 1.13 -2.47 1.41", "Hf 0.72 -0.38 3.78", "Hf -1.78 -2.70 4.31", "O -0.61 -1.21 5.18", "O 0.51 1.35 -4.51", "O 0.93 -0.92 -2.89", "Hf -3.25 -0.24 -1.27", "Hf 1.98 2.61 -3.83", "O -2.91 1.26 0.15", "O -1.90 -1.53 -2.34", "O -2.40 1.29 -2.57", "O -2.33 -1.47 0.39", "O -0.99 -4.53 3.70", "O 0.51 3.60 -0.46", "O 3.00 1.33 -2.55", "O -0.52 -3.64 1.01", "O 0.60 -2.14 -0.63", "O -0.57 2.00 1.09"], "next_state_found": {"method": "HSE06", "higher_by_eV": {"HSE06": 0.03}, "net_spin_μB": 0, "structure": "One N lies between the sites, with 5 Hf at 2.07 to 2.48 Å, 1 N at 2.42 Å and 6 O at 2.50 to 2.65 Å. One O lies between the sites, with 4 Hf at 2.05 to 2.56 Å, 7 O at 2.32 to 2.65 Å and 1 N at 2.64 Å. One N lies between the sites, with 4 Hf at 2.10 to 2.25 Å, 1 N at 2.42 Å and 3 O at 2.42 to 2.66 Å. A 3-fold site of O is empty, 1.20 Å from the N, 2.97 Å from the O and 1.25 Å from the N. Of the host's other atoms, these have drawn together: Hf–O from 3.73 to 2.85 Å, Hf–Hf from 4.54 to 3.33 Å and Hf–Hf from 3.91 to 3.28 Å. Of the host's other atoms, these have drawn apart: O–Hf from 2.16 to 2.90 Å, Hf–O from 2.16 to 3.07 Å and Hf–O from 2.24 to 2.92 Å."}}], "search": {"charges_tried": [-8, -7, -6, -5, -4, -3, -2, -1, 0, 1, 2, 3, 4, 5, 6, 7, 8], "r2SCAN_relaxations_in_the_small_cell": 1191, "r2SCAN_relaxations_in_the_main_cell": 138, "HSE06_relaxations": 64}, "host_crystal": {"lattice": "relaxed in r²SCAN", "primitive_cell_Å": ["5.1140 0.0000 -0.0063", "0.0000 5.1815 0.0000", "-0.8642 0.0000 5.2243"], "atoms_Å": ["Hf 0.8923 0.2168 1.5230", "Hf 3.3574 4.9648 3.6950", "Hf 3.7896 2.8075 1.0828", "Hf 0.4602 2.3740 4.1351", "O -0.1845 3.8465 2.7241", "O 4.4343 1.3350 2.4938", "O 4.0022 1.2557 5.1060", "O 0.2476 3.9258 0.1120", "O 1.6318 0.8613 3.4243", "O 2.6180 4.3202 1.7937", "O 2.1859 3.4521 4.4058", "O 2.0639 1.7294 0.8121"], "static_permittivity_in_r2SCAN_xx_yy_zz": [19.8, 18.3, 15.0], "supercells": {"small": {"atoms": 96, "nearest_image_Å": 10.6}, "main": {"atoms": 144, "nearest_image_Å": 12.4, "matrix": [[-1, 2, -1], [1, 2, 1], [2, -1, -1]], "k_point": [0.23, -0.23, -0.208]}, "large": {"atoms": 288, "nearest_image_Å": 15.9}}}, "notes_on_the_results": {"notes_with_values_in_HSE06_unless_they_name_another_method": ["N_i–N_i(+6) has a charge correction of 4.0 eV, so its energy is less sure.", "N_i–N_i(+6) fits a point charge poorly, so its correction may be off by 0.3 eV, by a rough estimate.", "N_i–N_i(-4) has more of the host's atoms off their sites than at -2, so its further carriers may be held by the rearranged host as much as by the defect.", "N_i–N_i(-4) fits a point charge poorly, so its correction may be off by 0.2 eV, by a rough estimate.", "N_i–N_i(-6) is metastable: in r²SCAN the same atoms are 0.40 eV lower as another defect, which isn't counted and wasn't itself searched. There: One O lies between the sites, with 4 Hf at 2.12 to 2.57 Å and 6 O at 2.36 to 2.68 Å. One O lies between the sites, with 4 Hf at 2.08 to 2.63 Å and 6 O at 2.36 to 2.66 Å. One O lies between the sites, with 3 Hf at 2.02 to 2.24 Å and 5 O at 2.36 to 2.61 Å. One O lies between the sites, with 3 Hf at 2.03 to 2.24 Å, 3 O at 2.36 to 2.58 Å and 1 N at 2.48 Å. One N lies 0.33 Å from a 3-fold site of O, with 3 Hf at 1.96 to 2.09 Å and 1 O at 2.54 Å. One N lies 0.49 Å from a 3-fold site of O, with 3 Hf at 1.99 to 2.16 Å and 1 O at 2.48 Å. A 3-fold site of O is empty, 1.02 Å from the O and 1.40 Å from the O. A 3-fold site of O is empty, 1.05 Å from the O.", "N_i–N_i(-6) was, in r²SCAN, 0.10 eV lower with its parts further apart, which isn't counted.", "N_i–N_i(-6) has more of the host's atoms off their sites than at -2, so its further carriers may be held by the rearranged host as much as by the defect.", "N_i–N_i(-6) fits a point charge poorly, so its correction may be off by 0.3 eV, by a rough estimate.", "N_i(-3) is metastable: in r²SCAN the same atoms are 0.70 eV lower as another defect, which isn't counted and wasn't itself searched. There: One O lies between the sites, with 3 Hf at 2.05 to 2.20 Å and 5 O at 2.36 to 2.62 Å. One N lies on a 4-fold site of O, with 4 Hf at 2.08 to 2.23 Å and 2 O at 2.63 to 2.70 Å. Those two atoms are 3.03 Å apart. Of the host's other atoms, these have drawn together: O–Hf from 3.73 to 2.62 Å.", "N_i(-3) has more of the host's atoms off their sites than at -1, so its further carriers may be held by the rearranged host as much as by the defect.", "In r²SCAN, at some Fermi levels, the atoms of N_i are lower as another defect of charge -3, which isn't counted. There: One O lies between the sites, with 3 Hf at 2.05 to 2.20 Å and 5 O at 2.36 to 2.62 Å. One N lies on a 4-fold site of O, with 4 Hf at 2.08 to 2.23 Å and 2 O at 2.63 to 2.70 Å. Those two atoms are 3.03 Å apart. Of the host's other atoms, these have drawn together: O–Hf from 3.73 to 2.62 Å.", "In HSE06 the host traps a hole by itself, 0.10 eV from the band's edge, so a further one that a defect holds no more than 0.05 eV deeper isn't counted."]}, "run_times": ["search of many r²SCAN relaxations, four at a time, in the small cell, 20 runs (97 to 98 atoms): 2,854 to 9,766 s each on 16 vCPUs (AMD EPYC).", "r²SCAN relaxation, in the main cell, 139 runs: 79 to 671 s each on 8 vCPUs (AMD EPYC, Intel Xeon).", "HSE06 band edges, in the primitive cell (12 atoms): 17 s on 32 vCPUs (AMD EPYC).", "r²SCAN band edges, in the primitive cell, 2 runs (12 atoms): 8 to 42 s each on 32 vCPUs (AMD EPYC).", "HSE06 relaxation, in the main cell, 65 runs: 7 to 27 s each on one H100.", "r²SCAN relaxation, in the large cell: 94 s on 32 vCPUs (AMD EPYC).", "r²SCAN relaxation, in the large cell, 8 runs: 7 to 12 s each on one H100.", "PBE0 relaxation, in the main cell, 9 runs: 6 to 13 s each on one H100.", "PBE0 band edges, in the primitive cell (12 atoms): 15 s on 32 vCPUs (AMD EPYC)."]}